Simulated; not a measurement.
{"formula": "Sc3Pd2Pt", "space_group": "P-3m1", "property": "relaxed structure and formation energy", "method": {"name": "r²SCAN", "program": "dft", "known_error": "On alloys and other crystals with few anions or none in our tests, it missed measured formation enthalpies by 0.05 eV per atom and volumes by 1.5% on average. Its competing phases and elements may have used any of our builds. Put on one zero, their energies agreed within 0.13 meV per atom in nine of ten, but about one magnetic run in fifty ended in another state."}, "notes": ["A learned potential took the relaxation's first steps, and DFT finished it. No distortion of lower symmetry was looked for, except any that an order of spins or orbitals brings, so the crystal may be unstable against one.", "The values with spin–orbit coupling rest on a further run, with no atom moved. All the others leave it out.", "The hull is built from a list of measured and predicted phases of these elements, in the same method. Most of those were relaxed by a learned potential and then loosely by DFT, which in a few left the potential's cell as it was.", "In our tests the cohesive energies of 22 transition metals missed by 0.4 eV per atom on average, and a compound carries its elements' errors in proportion.", "The states at the Fermi level are averaged over about 0.1 eV.", "A label such as Sc1 counts that element's sites, in the structure's order.", "The formation energy is relative to hcp Sc (ferromagnetic in r²SCAN, unlike the real metal; the moments lower that metal by about 40 meV per Sc atom), fcc Pd (ferromagnetic in r²SCAN, unlike the real metal; the moments lower that metal by about 10 meV per Pd atom) and fcc Pt.", "Our list of phases has no other structure of this formula, so none was compared."], "values": {"formation_energy_eV_per_atom": -1.06, "energy_above_hull_meV_per_atom": 0, "cohesive_energy_eV_per_atom": 5.39, "band_gap_eV": 0.0, "states_at_fermi_level_per_eV_per_atom": 0.61, "unenhanced_sommerfeld_coefficient_mJ_per_K2_per_mol_of_atoms": 1.43, "density_g_per_cm3": 8.44, "volume_Å3_per_atom": 17.79, "magnetic_order": "none", "formation_energy_with_spin_orbit_eV_per_atom": -1.052, "band_gap_with_spin_orbit_eV": 0.0, "states_at_fermi_level_with_spin_orbit_per_eV_per_atom": 0.61, "dimensions_of_bonding": 3, "is_polar": false, "nearest_neighbours_Å": {"Sc–Pt": 2.83, "Sc–Pd": 2.84}, "neighbours": {"Sc1": "5 Pd (1 at 2.84 and 4 at 2.86 Å), 3 Pt at 2.85 Å and 6 Sc (3 at 3.28 and 3 at 3.29 Å)", "Sc2": "4 Pt (1 at 2.83 and 3 at 2.84 Å), 4 Pd (3 at 2.85 and 1 at 2.87 Å) and 6 Sc (3 at 3.28 and 3 at 3.29 Å)", "Sc3": "7 Pd (4 at 2.84 and 3 at 2.85 Å), 1 Pt at 2.85 Å and 6 Sc (3 at 3.29 and 3 at 3.31 Å)", "Pd1": "8 Sc (2 at 2.84 and 6 at 2.85 Å) and 6 Pt at 3.28 Å", "Pd2": "8 Sc (6 at 2.85 and 2 at 2.86 Å) and 6 Pd at 3.28 Å", "Pd3": "8 Sc (4 at 2.84, 3 at 2.86 and 1 at 2.87 Å), 3 Pd at 3.28 Å and 3 Pt at 3.31 Å", "Pt": "8 Sc (1 at 2.83, 3 at 2.84 and 4 at 2.85 Å) and 6 Pd (3 at 3.28 and 3 at 3.31 Å)"}, "lowest_mixture_of_other_formulas": [{"formula": "Sc4Pd3Pt", "space_group": "R-3m", "share_of_atoms": 0.667, "formation_energy_eV_per_atom": -1.022, "structure_is_from": "Alexandria"}, {"formula": "Sc2PdPt", "space_group": "Fm-3m", "share_of_atoms": 0.333, "formation_energy_eV_per_atom": -1.134, "structure_is_from": "the Materials Project"}], "energy_above_that_mixture_meV_per_atom": 0}, "structure": {"cell": {"a": 4.651, "c": 11.393}, "sites": [["Sc", "2c", 0, 0, 0.2489], ["Sc", "2d", "1/3", "2/3", 0.0836], ["Sc", "2d", "1/3", "2/3", 0.5847], ["Pd", "1a", 0, 0, 0], ["Pd", "1b", 0, 0, 0.5], ["Pd", "2d", "1/3", "2/3", 0.3354], ["Pt", "2d", "1/3", "2/3", 0.8351]], "relaxed_in": "r²SCAN", "before_relaxation": {"source": "a calculated one from the Alexandria database", "space_group": "P-3m1", "cell": {"a": 4.672, "c": 11.461}, "sites": [["Sc", "2c", 0, 0, 0.2489], ["Sc", "2d", "1/3", "2/3", 0.0834], ["Sc", "2d", "1/3", "2/3", 0.5848], ["Pd", "1a", 0, 0, 0], ["Pd", "1b", 0, 0, 0.5], ["Pd", "2d", "1/3", "2/3", 0.3349], ["Pt", "2d", "1/3", "2/3", 0.8347]]}}, "notes_on_the_results": {"notes": ["The relaxed crystal is itself among the listed phases, one from Alexandria.", "No lower state came from starting with parallel or opposed spins."]}, "run_times": {"relaxation_and_ground_state": ["The learned potential PET-MAD, first guess at the structure, which DFT may not use (12 atoms): 11 s on 4 vCPUs (AMD EPYC).", "r²SCAN single point, 12 runs (12 atoms): from 11 s (144 k-points, light settings) to 30 s (540 k-points) on 4 vCPUs (AMD EPYC), summing to 3.9 min.", "r²SCAN relaxation (12 atoms, 243 k-points, 4 steps): 10 s on 16 vCPUs (AMD EPYC).", "r²SCAN single point with band energies (12 atoms, 243 k-points, bands at 139 k-points): 13 s on 16 vCPUs (AMD EPYC).", "r²SCAN single point with density of states (12 atoms, 144 k-points, 1,152-point k-mesh for the density of states): 12 s on 16 vCPUs (AMD EPYC).", "r²SCAN+SOC single point with density of states (12 atoms, 144 k-points, 1,152-point k-mesh for the density of states): 29 s on 16 vCPUs (AMD EPYC).", "Together these used 33 vCPU-minutes."]}}